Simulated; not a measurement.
{"film": "TiN", "face": "TiN(100)", "precursor": "TiBr4", "co_reactants": ["H2", "NH3"], "about": "A calculated cycle of thermal atomic layer deposition (ALD), in growth on one face of the film itself, so it says nothing of nucleation on another material. Its values are calculated, and use a measurement only where they say so. The precursor and the process may never have been tried, and volatility wasn't calculated. * marks an adsorbed species, (g) a gas and (s) a solid. Formulas show which atoms are joined, and no multiple bonds.", "caveat": "In rev-vdW-DF2's tests of this slab with Cl, CO and an adatom, a finer k-mesh than the energies' moved an energy of adsorption by up to 0.03 eV (1.4%), a wider cell (where the site was the same) by 0.010 eV (0.5%), and more held layers by 0.12 eV (6.2%), where the percentages are of those energies' mean size. Its low work function can bring the program's warning of density in the vacuum, but 7.5 Å more vacuum moved the energies of NH₃, NH₂ and Br by under 0.001 eV (0.1% of their binding). Vibrations are taken on a rigid slab, so by the reduced mass the stretch of a bond to one of its N, other than H's, can be a quarter or more too low.", "series": ["Thermal ALD on TiN(100) with H2 and then NH3, in which the metal's precursor changes", "Thermal ALD on TiN(100) from TiBr4, in which the co-reactant changes", "Thermal ALD from TiBr4 and H2 and then NH3, in which the film or its face changes"], "conditions": "TiBr4 at 10 Pa for 2 s, then H2 at 100 Pa for 10 s, then NH3 at 100 Pa for 10 s, each followed by 5 s in vacuum.", "method": {"slab": "The slab was cut from the crystal at rev-vdW-DF2's lattice (a = 4.230 Å), and is 6.4 Å thick, with its lowest 50% of atoms held and N and Ti outermost. In rev-vdW-DF2 it had the lowest surface energy of 6 endings with the film's own formula, of 6 low-index faces that aren't polar, each in its smallest cell.", "dft": "Plane-wave PAW DFT in our DFT code. Each adsorbed fragment and each step was calculated alone on a slab about 11 to 14 Å wide. Learned potentials proposed poses and paths, and rev-vdW-DF2 gave the structures and the adsorbates' harmonic vibrations. r²SCAN+rVV10, optB88-vdW and RPBE are single points on those. optB88-vdW is close kin to rev-vdW-DF2, so their agreement shows little. RPBE has no dispersion, and can leave a molecule unbound on those structures, which acts as a false barrier to its landing, so its kinetics means little for bulky precursors.", "network": "The steps were listed by rule: the loss of each ligand, the scissions of small fragments, chosen transfers of H and of ligands, and the ways to volatile products. A step outside that list may be faster. A metal complex or silane that any of our cycles doses is taken only in the pose in which it lands, even where a step makes it on the face. Some have a form that is lower by 0.2 to about 2 eV, so such a step can be far too slow. On a nitride the metal can also take one NH3, or a fragment of it, which may have fewer H as ligands leave. It keeps that while its other ligands leave in one assumed order. The metal and its N then join a nitride as at a kink, bare or with one adsorbed O, or in the further run with one halogen, and nitrides can grow in every run. No N bridges two adsorbed metal atoms, and the slab's own N can be bonded to, but leaves only by way of the solid. An amine or a hydrazine gives the metal N only by breaking on the face. For crowding, species with only N, H and the metal count as a co-reactant's, whichever reactant brought their N.", "rates": "Harmonic transition-state theory, on the adsorbates' own modes less a saddle's lowest, with those under 50 cm⁻¹ raised to that, and ideal gases with their full entropy. There's no tunnelling, and equivalent paths count once. Diffusion and a molecule's landing in its adsorbed state are assumed to have no barrier. An atom joins or leaves a solid, with no barrier, as a bare adatom. On a flat face a lone one usually lies well above the solid, so the last ligand may leave more easily at a real step or island. A metal atom can also do so with one of the face's O, as at a kink, and in a further run with one halogen. Either can give etching, which may or may not be real. Where DFT's layers of a compound film's own elements, or of Al or Zn, gather into islands, atoms also pass straight between those and the solids, which can speed etching as well as growth, though a step's values are a lone adatom's. Other atoms first have to leave theirs.", "simulation": "Our own mean-field rate equations, with 15 sites a nm² and nothing fitted to measurements, ran from the clean face for up to 100 cycles. Residues can go on building up for thousands, so even a growth that isn't marked as still changing may later fall, or stop. By-products never return, one with a metal, Si or B but no C or H leaves no faster than its vapour pressure in that functional allows (where it isn't also a reactant, and the calculated solids and 100 Pa of O2 can make it up; RPBE's is often many powers of ten above the others', and can give false etching), and the face keeps its structure. In a cycle, residues stay on top and block the face, and a solid that their chemical potentials favour is only noted. The precursor was also run by itself, on the steps that all its cycles on this face share, and once more with its metal's carbides, nitrides, oxides and phosphides free to grow and one atomic layer of the film within reach. Any carbon of its own can also become graphite, with no barrier, in a third such run, and in no other. In those three its own O, and its N except on a nitride, are crowded as its other fragments are. No other solid has a surface of its own, so the model can miss the growth of an oxide that ends a real window. The cycles ended sooner only where they repeated exactly, or were very slow to integrate. Any others are marked as still changing if their deposit varied by over 5% plus 0.005 atoms a nm² in the last 30, unless they swing. A swing's mean can depend on the time steps. The metal and each calculated compound of the film's two elements can grow, with no barrier to nucleation or to mixing, though a bare metal atom reaches a compound only through its pure solid, and one atomic layer of the earlier film can react in each cycle, or in the whole of a reactant's run by itself. Many windows rest on that depth. Bare foreign adatoms that are under 1e-20 a site name no solid, unless the face also holds islands of them, or bare carbon chains.", "crowding": "A fragment's binding weakens as in DFT's layers of it, or of one with the same two or more atoms other than H, and steeply beyond the densest, which a small cell can make too sharp for a large ligand. Any other, and NH3, is raised by the layer's spreading pressure times its van der Waals footprint, and if it's volatile by at most its binding. Any attraction in DFT's layers is left out, unless single atoms gather into islands. A gas with a calculated vapour pressure counts as volatile above 1e-4 Pa, a sharp switch that can itself start or stop the growth. Only this cycle's own layers lend their curves, so another cycle on this face may crowd the same fragment differently. A molecule that may lie on top of the layer takes almost no room, so one that evaporates slowly can pile up past a layer. A metal complex's saddle is raised as its reactants are, and any other by the mean of its two sides. There are no hydrogen bonds between unlike species, so NH3 and H2O are hindered too much. In 5678 of our rev-vdW-DF2 calculations of a fragment or a saddle in a layer of another, made after this rule was chosen, the mean rise was 0.52 eV, and 0.80 eV by this rule, whose mean error was 0.50 eV (77% of the rises' mean size). 40% of those layers were of O, CO, Cl or F, and 75% on pure metals. A full layer can jam, since a step's products need their whole size in it, which can give a false lack of growth. Growth can be very sensitive to those sizes: making one residue 7% smaller cut one cycle's a hundredfold, and giving fragments that differ only in H their own sizes, in place of one, moved some onsets by over 200 K, in several functionals alike. The model also assumes that H crowds only H, that bare metal atoms crowd only each other, that a co-reactant's own O, N, halogen, Si, B, Al or Zn species crowd only each other (but for O beside a halide or oxide precursor), and that all the rest crowd each other. In DFT's layers those groups do crowd each other. The assumption stands in for a real layer's defects and for reactions on top of it, so the groups' amounts can add up to more than a real face holds. One further run has a single group."}, "checks_against_measurements": ["This model missed our pass mark against published processes (70% of each outcome right, and temperatures within 50 K, better than guessing their median and 75% in order). So did an earlier version, whose cases guided its changes. It ran at its own doses, on flat faces, and is fitted to no case, but wasn't built blind to any. Growth counted, self-limited or not, at any temperature that the paper tried, unless one foreign solid stayed favoured. The figures are rev-vdW-DF2's. Its new cases are too few for a pass. Of 6 processes that grew the metal, it grew it in 3, but all of those are just old cases with one more dose. In 6 that grew an oxide or a nitride, it grew no metal, but nothing else either. For 7 precursors, its temperatures of decomposition were a mean 219 K from the published ones (42% of the absolute temperature; +162 K with its sign), or 120 K (23%; +40 K) if their carbon can become graphite, against 85 K for guessing their median. Many of the published ones are only upper bounds, and one is disputed. On the old cases, which are no test of the changes, it grew the metal in 19 of the 24 that did (RPBE in 4, and rev-vdW-DF2 in 2 if every adsorbate crowds every other), and wrongly in 3 of the 11 that didn't. It was off by 78 K (16%; +58 K) in 18 lowest reported temperatures of growth, against 47 K for guessing, and by 267 K (50%; +255 K) in 8 of decomposition, or 126 K (24%; +37 K) with graphite, against 86 K. Temperatures outside 50 to 650 °C count as those ends, and without graphite 9 of the 15 precursors didn't decompose below 650 °C. Most of the processes that grew the metal burn the ligands of Ru, Rh or Ir, and none confirms the model's growth from a chloride, or of a silicide or an aluminide.", "The model also missed our pass mark on published processes for Co, Cu, Ni, Pt, W and four nitrides, with no silicide or aluminide among them. They were listed beforehand, but the model was then changed after runs on closely related cycles, and a few weren't calculated. In rev-vdW-DF2 it grew the metal in 13 of 15 that did (7 if every adsorbate crowds every other, and 4 in RPBE), though two of those were only a Cu precursor's own decomposition. The count stayed at 13 until more of nitrogen's steps were added, which made it 14, but that came after these results had been seen, so the gain is no test. It grew the metal in just 2 of 12 more that had been set aside as poorer tests. It grew a conducting nitride in 2 of 10 that did, and only from 450 °C. Of 28 that gave an oxide, another nitride or nothing, it wrongly grew the conductor in 11 (4 with that crowding), and nothing in 14. With O₂ or O₃ as the only co-reactant, all 12 processes of Co, Cu, Ni and W really gave oxides, but it gave the metal in 7. It was off by a mean 122 K (23% of the absolute temperature; +89 K with its sign) in 11 lowest reported temperatures of growth, most of all on the nitrides, against 79 K for guessing their median. In 11 temperatures of decomposition, many only bounds and none on Cu or Ni, it was off by 264 K (51%; +264 K), or 135 K (26%; +84 K) with graphite, against 66 K. Those figures count as 650 °C the 2 that didn't grow below that, and the 7 that didn't decompose (1 with graphite).", "Against the tabulated enthalpies of 26 whole reactions of 12 precursors (halides, carbonyls and RuO₄), for each molecule of precursor, the mean absolute error was 1.57 eV (47% of the mean size) in rev-vdW-DF2, 1.59 (47%) in r²SCAN+rVV10, 1.94 (57%) in optB88-vdW and 1.76 (52%) in RPBE. Every one was too far uphill in every method, so the methods' spread doesn't show this error. VASP repeated three of them in all but RPBE, and was a further 0.05 to 0.36 eV uphill (2% to 13% of the error). In rev-vdW-DF2, 93 differences between them of over 0.3 eV (5.1 on average) were 15% off, and 95% had the right sign. So rev-vdW-DF2 missed our pass mark (0.5 eV and 15%). For 3 that burn two precursors' ligands, the mean absolute error was 5.53 eV (8.9% of the mean size) in rev-vdW-DF2, 4.46 (7.1%) in r²SCAN+rVV10, 5.67 (9.1%) in optB88-vdW and 4.88 (7.8%) in RPBE. So rev-vdW-DF2 missed our pass mark (the same).", "Against 15 barriers of small molecules on Ru, Rh, Ir and NiAl, derived from measurements (three are those of functionals that match molecular beams, one of them RPBE), the mean absolute error was 0.41 eV (46% of the mean size) in rev-vdW-DF2, 0.50 (55%) in r²SCAN+rVV10, 0.35 (39%) in optB88-vdW and 0.16 (18%) in RPBE. On average rev-vdW-DF2 put the 7 from the gas 0.56 eV (77%) too low, the 5 splittings on the surface 0.29 eV (31%) too low and the 3 recombinations 0.28 eV (22%) too high. In rev-vdW-DF2, 29 differences between them of over 0.2 eV (0.87 on average) were 58% off, and 86% had the right sign. So rev-vdW-DF2 missed our pass mark (0.2 eV and 25%, with differences under 50% off and 85% right in sign). RPBE met it. Trends between faces are barely tested. No measured case had a halogen, a precursor or a large ligand, or was on Mo or a silicide.", "Against 9 binding energies of H, O and small molecules on Ru, Rh and Ir, derived from measurements, the mean absolute error was 0.33 eV (29% of the mean size) in rev-vdW-DF2, 0.49 (43%) in r²SCAN+rVV10, 0.33 (29%) in optB88-vdW and 0.29 (25%) in RPBE. In rev-vdW-DF2, all of them were too strong. RPBE's error is mostly that of NH₃ and two alkanes, which it binds too weakly or not at all. In rev-vdW-DF2, 7 differences between them of over 0.2 eV (0.61 on average) were 25% off, and 100% had the right sign. So rev-vdW-DF2 missed our pass mark (0.2 eV and 25%, with differences under 50% off and 85% right in sign). Trends between faces are barely tested. No measured case had a halogen, a precursor or a large ligand, or was on Mo or a compound."], "this_network": {"fragments": 51, "steps": {"with a saddle": 92, "with no saddle on their lowest proposed path": 3, "with an estimated top": 14, "dropped, since a fragment of theirs falls apart by itself": 2, "left out for want of a value": 2}, "layers": 7, "left_out": ["Ti(NH2)Br4* + H* → Ti(NH2)Br3* + HBr*", "Ti(NH)Br4* + H* → Ti(NH)Br3* + HBr*"]}, "how_steps_are_given": "Each functional's list is the reaction energy and the barrier (electronic, in eV), and log10 of the rate constant per second at 200, 300 and 400 °C. All are for the bare face, and count from reactants that lie apart, so crowding changes them. A rate is the constant times each reactant's coverage, and a landing's is for one site at its dose's pressure. The bonds and the prefactor are rev-vdW-DF2's, and the prefactor goes with the electronic barrier at 300 °C. The lists of fastest steps rank only scissions, chosen transfers and desorption, and not additions or most other reverse steps, which may be faster.", "cycle": {"simulation": "rev-vdW-DF2's at 450 °C", "outcome": "self-limited growth", "its last cycle's balance for each Ti atom, to two figures, without traces but with side reactions, which an endless supply of gas can make huge": "2.5 TiBr4(g) + 0.93 H2(g) + 1.2 NH3(g) → TiN(s) + 1.5 TiBr3(g) + 0.08 N2(g) + 5.5 HBr(g)", "route": "One closed route along that cycle's net flows, for one unit of TiN. Others run beside it, so its net reaction needn't be the balance.", "net": {"reaction": "TiBr4(g) + 1/2 H2(g) + NH3(g) → TiN(s) + 4 HBr(g)", "electronic energy, and free energy at 200, 300 and 400 °C with each gas at 1 bar, in eV": {"rev-vdW-DF2": [1.91, 0.74, 0.57, 0.39], "r²SCAN+rVV10": [2.09, 0.92, 0.75, 0.58], "optB88-vdW": [2.07, 0.9, 0.72, 0.55], "RPBE": [2.53, 1.36, 1.18, 1.01]}, "agreement": "The functionals agree on the sign at 300 °C, where they differ by up to 0.61 eV, or 76% of its mean size."}, "doses": [{"dose": "TiBr4", "sum": "TiBr4(g) → TiBr4*", "steps": [{"step": "TiBr4(g) → TiBr4*", "rev-vdW-DF2": [-3.78, 0.0, 3.6, 3.6, 3.5], "r²SCAN+rVV10": [-4.34, 0.0, 3.6, 3.6, 3.5], "optB88-vdW": [-3.94, 0.0, 3.6, 3.6, 3.5], "RPBE": [-1.94, 0.0, 3.6, 3.6, 3.5]}]}, {"dose": "H2", "sum": "1/3 TiNBr3* + 1/2 H2(g) → 1/3 TiN(s) + HBr(g)", "steps": [{"step": "TiNBr3* → TiNBr2* + Br*", "times": "1/3", "rev-vdW-DF2": [0.21, 0.47, 7.6, 8.5, 9.1], "r²SCAN+rVV10": [0.21, 0.52, 7.1, 8.1, 8.7], "optB88-vdW": [0.19, 0.47, 7.7, 8.6, 9.2], "RPBE": [-0.06, 0.42, 8.2, 9.0, 9.5], "bonds_at_the_saddle": "Ti–Br 3.92 Å", "log10_prefactor": 12.7}, {"step": "TiNBr2* → TiNBr* + Br*", "times": "1/3", "rev-vdW-DF2": [1.13, 1.33, -1.4, 1.1, 2.8], "r²SCAN+rVV10": [0.99, 1.33, -1.4, 1.1, 2.8], "optB88-vdW": [1.08, 1.31, -1.2, 1.3, 3.0], "RPBE": [0.94, 1.29, -1.0, 1.4, 3.1], "bonds_at_the_saddle": "Ti–Br 4.27 Å", "log10_prefactor": 12.8}, {"step": "TiNBr* → TiN* + Br*", "times": "1/3", "rev-vdW-DF2": [1.02, 1.04, 1.2, 3.2, 4.5], "r²SCAN+rVV10": [1.19, 1.23, -0.8, 1.5, 3.1], "optB88-vdW": [1.01, 1.03, 1.3, 3.2, 4.6], "RPBE": [1.04, 1.11, 0.5, 2.5, 4.0], "bonds_at_the_saddle": "Ti–Br 4.10 Å", "log10_prefactor": 12.3}, {"step": "H2(g) → H2*", "times": "1/2", "rev-vdW-DF2": [-0.12, 0.0, 5.6, 5.6, 5.6], "r²SCAN+rVV10": [-0.17, 0.0, 5.8, 5.7, 5.7], "optB88-vdW": [-0.13, 0.0, 5.7, 5.7, 5.7], "RPBE": [0.07, 0.07, 3.5, 3.9, 4.2]}, {"step": "H2* → 2 H*", "times": "1/2", "rev-vdW-DF2": [0.61, 0.89, 2.6, 4.2, 5.2], "r²SCAN+rVV10": [0.36, 0.85, 3.1, 4.5, 5.5], "optB88-vdW": [0.51, 0.94, 2.0, 3.7, 4.8], "RPBE": [0.54, 0.94, 2.1, 3.7, 4.8], "bonds_at_the_saddle": "H–H 1.19 Å", "log10_prefactor": 11.9}, {"step": "TiN* → TiN(s), as at a kink, with no saddle by assumption", "times": "1/3", "reaction_energy_eV": {"rev-vdW-DF2": -4.02, "r²SCAN+rVV10": -4.18, "optB88-vdW": -3.94, "RPBE": -3.71}}, {"step": "Br* + H* → HBr(g)", "note": "No minimum was found for HBr*, whose pieces stand for it.", "rev-vdW-DF2": [1.55, 1.55, -1.3, 1.5, 3.5], "r²SCAN+rVV10": [1.98, 1.98, -5.8, -2.2, 0.3], "optB88-vdW": [1.74, 1.74, -3.3, -0.1, 2.1], "RPBE": [1.2, 1.2, 2.5, 4.6, 6.1], "log10_prefactor": 15.2}]}, {"dose": "NH3", "sum": "TiBr4* + NH3(g) → 2/3 TiN(s) + 1/3 TiNBr3* + 3 HBr(g)", "steps": [{"step": "TiBr4* → TiBr3* + Br*", "rev-vdW-DF2": [0.78, 0.98, 2.6, 4.5, 5.7], "r²SCAN+rVV10": [0.65, 1.04, 2.0, 3.9, 5.3], "optB88-vdW": [0.74, 0.96, 2.9, 4.7, 5.9], "RPBE": [0.48, 0.89, 3.6, 5.3, 6.4], "bonds_at_the_saddle": "Ti–Br 4.06 Å", "log10_prefactor": 13.1}, {"step": "NH3(g) → NH3*", "rev-vdW-DF2": [-0.86, 0.0, 5.3, 5.2, 5.2], "r²SCAN+rVV10": [-0.93, 0.0, 5.3, 5.2, 5.2], "optB88-vdW": [-0.89, 0.0, 5.3, 5.2, 5.2], "RPBE": [-0.37, 0.0, 5.3, 5.2, 5.2]}, {"step": "NH3* → NH2* + H*", "rev-vdW-DF2": [0.78, 1.06, 2.4, 4.1, 5.2], "r²SCAN+rVV10": [0.55, 1.03, 2.7, 4.3, 5.4], "optB88-vdW": [0.64, 1.08, 2.1, 3.8, 5.0], "RPBE": [0.67, 1.1, 1.9, 3.7, 4.9], "bonds_at_the_saddle": "N–H 1.51 Å", "log10_prefactor": 13.3}, {"step": "TiBr3* + NH2* → Ti(NH2)Br3*", "rev-vdW-DF2": [-1.62, 0.11, 10.8, 11.0, 11.1], "r²SCAN+rVV10": [-1.57, 0.16, 10.2, 10.5, 10.8], "optB88-vdW": [-1.58, 0.12, 10.7, 10.9, 11.1], "RPBE": [-1.33, 0.26, 9.2, 9.7, 10.0], "bonds_at_the_saddle": "Ti–N 4.18 Å", "log10_prefactor": 12.0}, {"step": "Ti(NH2)Br3* → Ti(NH)Br3* + H*", "rev-vdW-DF2": [0.82, 1.33, 0.2, 2.4, 4.0], "r²SCAN+rVV10": [0.67, 1.38, -0.3, 2.0, 3.7], "optB88-vdW": [0.71, 1.4, -0.5, 1.9, 3.5], "RPBE": [0.76, 1.42, -0.7, 1.7, 3.4], "bonds_at_the_saddle": "N–H 1.40 Å", "log10_prefactor": 14.1}, {"step": "Ti(NH)Br3* → TiNBr3* + H*", "times": "1/3", "rev-vdW-DF2": [1.01, 1.54, -2.7, 0.0, 1.8], "r²SCAN+rVV10": [0.86, 1.58, -3.1, -0.4, 1.6], "optB88-vdW": [0.91, 1.61, -3.5, -0.6, 1.3], "RPBE": [0.94, 1.63, -3.7, -0.8, 1.2], "bonds_at_the_saddle": "N–H 1.39 Å", "log10_prefactor": 13.5}, {"step": "Ti(NH)Br3* → Ti(NH)Br2* + Br*", "times": "2/3", "rev-vdW-DF2": [0.48, 0.65, 6.0, 7.2, 8.0], "r²SCAN+rVV10": [0.49, 0.7, 5.4, 6.7, 7.6], "optB88-vdW": [0.46, 0.63, 6.1, 7.3, 8.1], "RPBE": [0.19, 0.57, 6.8, 7.9, 8.6], "bonds_at_the_saddle": "Ti–Br 3.96 Å", "log10_prefactor": 12.9}, {"step": "Ti(NH)Br2* → TiNBr2* + H*", "times": "2/3", "rev-vdW-DF2": [0.74, 1.22, 0.4, 2.5, 4.0], "r²SCAN+rVV10": [0.57, 1.24, 0.2, 2.3, 3.8], "optB88-vdW": [0.64, 1.29, -0.3, 1.9, 3.5], "RPBE": [0.69, 1.31, -0.6, 1.7, 3.3], "bonds_at_the_saddle": "N–H 1.36 Å", "log10_prefactor": 13.2}, {"step": "TiNBr2* → TiNBr* + Br*", "times": "2/3", "values": "as above"}, {"step": "TiNBr* → TiN* + Br*", "times": "2/3", "values": "as above"}, {"step": "TiN* → TiN(s), as at a kink, with no saddle by assumption", "times": "2/3", "values": "as above"}, {"step": "Br* + H* → HBr(g)", "times": "3", "values": "as above"}]}]}, "competing_reactions": {"fastest_steps_of_each_reactant_and_ligand": {"TiBr4*": [{"step": "TiBr4* → TiBr3* + Br*", "values": "as above"}, {"step": "TiBr4* + H* → TiBr3* + Br* + H*", "note": "Its top isn't a converged saddle, but is held where a learned potential's was. No minimum was found for HBr*, whose pieces stand for it.", "rev-vdW-DF2": [0.78, 1.9, -6.4, -2.9, -0.4], "r²SCAN+rVV10": [0.65, 2.09, -8.5, -4.6, -1.8], "optB88-vdW": [0.74, 2.0, -7.5, -3.7, -1.1], "RPBE": [0.48, 1.84, -5.8, -2.4, 0.1], "log10_prefactor": 13.8}, {"step": "TiBr4* → TiBr4(g)", "rev-vdW-DF2": [3.78, 3.78, -21.5, -14.6, -9.8], "r²SCAN+rVV10": [4.34, 4.34, -27.4, -19.5, -14.0], "optB88-vdW": [3.94, 3.94, -23.1, -16.0, -11.0], "RPBE": [1.94, 1.94, -1.8, 1.6, 4.0], "log10_prefactor": 18.7}], "H2*": [{"step": "H2* → H2(g)", "rev-vdW-DF2": [0.12, 0.12, 13.0, 13.1, 13.1], "r²SCAN+rVV10": [0.17, 0.17, 12.6, 12.7, 12.8], "optB88-vdW": [0.13, 0.13, 13.0, 13.1, 13.1], "RPBE": [-0.07, 0.0, 13.0, 13.1, 13.1], "log10_prefactor": 14.1}, {"step": "H2* → 2 H*", "values": "as above"}, {"step": "H2* + Br* → Br* + 2 H*", "note": "No minimum was found for HBr*, whose pieces stand for it.", "rev-vdW-DF2": [0.61, 1.87, -7.0, -3.6, -1.3], "r²SCAN+rVV10": [0.36, 1.98, -8.2, -4.6, -2.1], "optB88-vdW": [0.51, 1.9, -7.3, -3.9, -1.5], "RPBE": [0.54, 1.88, -7.1, -3.7, -1.3], "bonds_at_the_saddle": "H–H 3.90 Å, H–Br 1.44 Å", "log10_prefactor": 12.8}], "NH3*": [{"step": "NH3* + NH* → 2 NH2*", "rev-vdW-DF2": [-0.42, 0.0, 13.0, 13.1, 13.1], "r²SCAN+rVV10": [-0.51, 0.0, 13.0, 13.1, 13.1], "optB88-vdW": [-0.43, 0.0, 13.0, 13.1, 13.1], "RPBE": [-0.42, 0.04, 12.9, 12.7, 12.5], "bonds_at_the_saddle": "N–H 1.29 Å, N–H 1.34 Å", "log10_prefactor": 13.1}, {"step": "NH3* + N* → NH2* + NH*", "rev-vdW-DF2": [-0.68, 0.15, 11.6, 11.6, 11.6], "r²SCAN+rVV10": [-0.97, 0.11, 12.0, 12.0, 11.9], "optB88-vdW": [-0.91, 0.16, 11.4, 11.5, 11.5], "RPBE": [-1.06, 0.24, 10.6, 10.8, 11.0], "bonds_at_the_saddle": "N–H 1.23 Å, N–H 1.40 Å", "log10_prefactor": 12.9}, {"step": "NH3* → NH3(g)", "rev-vdW-DF2": [0.86, 0.86, 7.0, 8.4, 9.3], "r²SCAN+rVV10": [0.93, 0.93, 6.2, 7.7, 8.8], "optB88-vdW": [0.89, 0.89, 6.7, 8.1, 9.1], "RPBE": [0.37, 0.37, 12.2, 12.7, 13.0], "log10_prefactor": 15.9}, {"step": "NH3* → NH2* + H*", "values": "as above"}]}, "the_precursor_alone": {"about": "One dose and purge of the precursor on the clean face at 400 °C, in rev-vdW-DF2's simulation.", "gases_given_off_less_taken_up_per_nm2": {"TiBr4(g)": -2.3, "TiBr3(g)": 0.064}, "left_on_each_nm2": {"TiBr4*": 2.2, "Br*": 0.064}, "one_of_its_routes": "TiBr4(g) → TiBr4*", "steps": [{"step": "TiBr4(g) → TiBr4*", "values": "as above"}]}, "by_thermodynamics": {"about": "Each reactant's most favourable overall reaction by itself or with the film, whatever its rate, among the calculated solids and this network's gases, by rev-vdW-DF2's free energy at 300 °C.", "TiBr4": "none", "H2": "none", "NH3": {"reaction": "NH3(g) → 3/2 H2(g) + 1/2 N2(g)", "electronic energy, and free energy at 200, 300 and 400 °C with each gas at 1 bar, in eV": {"rev-vdW-DF2": [0.84, -0.01, -0.12, -0.24], "r²SCAN+rVV10": [0.99, 0.14, 0.03, -0.09], "optB88-vdW": [0.77, -0.08, -0.19, -0.31], "RPBE": [0.8, -0.05, -0.16, -0.28]}, "agreement": "The functionals disagree on the sign at 300 °C, where they differ by up to 0.22 eV, or 176% of its mean size."}}, "decomposition_in_the_gas": {"method": "Single points in Gaussian bases in our DFT code, on PBE0-D3(BJ) structures, for the single steps that a search with the learned potential OrbMol-v2 found likeliest. Saddles have transition-state theory's rates, and bonds that break without one a ceiling, from rejoining at every collision. The rates are for 10 Pa of the vapour in 100 Pa of N2, and are forward ones alone, so less is lost where the products rejoin. Surfaces, chains and routes of several steps aren't counted, and can be far faster. Against 5 measured rates of silanes' and aluminium alkyls' eliminations at high pressure, the rates were off by a mean factor of 18.1 in ωB97M-V, 19.8 in PBE0-D3(BJ) and 86.0 in r²SCAN-D4. As free-energy barriers, in ωB97M-V, 8 differences between them of over 0.2 eV (0.68 on average) were 29% off, and 100% had the right sign. So ωB97M-V missed our pass mark (tenfold, with differences under 50% off and 85% right in sign). No transition metal's rate was checked, nor the slowing at low pressure. These rates aren't in the simulation.", "TiBr4": {"fastest_at_400_°C": "TiBr4 → TiBr3 + Br", "doubts": ["Some of these results are doubtful; see the notes after them."], "log10 of a ceiling on the calculated channels' forward rate per second at 200, 300 and 400 °C": {"ωB97M-V": [-13.8, -9.1, -5.9], "PBE0-D3(BJ)": [-16.9, -11.6, -7.9], "r²SCAN-D4": [-20.5, -14.4, -10.3], "ωB97M(2)": [-18.9, -13.2, -9.3], "CCSD(T)": [-18.2, -12.6, -8.8]}, "notes_on_the_results": {"doubts": ["ωB97M-V's energy of TiBr4 → TiBr3 + Br is 44 kJ/mol below CCSD(T)'s 334 (both electronic), so the main value is unsure."]}}, "H2": {"fastest_at_400_°C": "H2 → 2 H", "log10 of a ceiling on the calculated channels' forward rate per second at 200, 300 and 400 °C": {"ωB97M-V": [-39.8, -31.6, -25.8], "PBE0-D3(BJ)": [-38.0, -30.1, -24.5], "r²SCAN-D4": [-39.4, -31.3, -25.6], "ωB97M(2)": [-39.8, -31.6, -25.8], "CCSD(T)": [-40.2, -31.9, -26.1]}}, "NH3": {"fastest_at_400_°C": "NH3 → NH2 + H", "log10 of a ceiling on the calculated channels' forward rate per second at 200, 300 and 400 °C": {"ωB97M-V": [-38.2, -29.6, -23.6], "PBE0-D3(BJ)": [-36.8, -28.6, -22.7], "r²SCAN-D4": [-36.3, -28.1, -22.3], "ωB97M(2)": [-38.4, -29.8, -23.8], "CCSD(T)": [-37.9, -29.4, -23.5]}}}}, "simulated_growth": {"about": "Simulated every 25 °C. Growth is the metal's atoms a nm² in the last cycle, and counts from 0.15. It's unlimited, as in chemical vapour deposition, if it's over 30 or if a dose of the precursor by itself still deposits over a quarter as much after 200 to 1,900 s of it, on the shared steps, which lack any traps or routes that this cycle's add. That deposit may then still be changing, by tenfold or more. What one reactant deposits otherwise is named at about that share, and etching is a net loss of the metal. Such rates assume an endless supply of gas. Self-limited growth needn't be saturated, since the cycle may clear the residues that stop a reactant by itself. A window is where growth is self-limited, the metal's share of the deposit is within 9 at.% of the film's, the precursor doesn't go on depositing with its residues, and no foreign solid is named. One is named only if it's favoured at the end of every dose (in unlimited growth, of the precursor's), among the elements and the incomplete set of compounds, nearly all binary, that were calculated. The face also has to hold over one atom a nm² of each of its foreign elements, even if only in whole ligands, so a solid may be favoured within a window too. Of several, the one that gains most for each of its atoms is named, though another may be more stable. All four functionals put every checked deposition from a halide, a carbonyl or RuO4 too far uphill, by about half of its enthalpy's mean size, so a lack of growth, or etching, may be false even where they agree.", "doubt": "On a nitride the model has only some of the states through which a real cycle may run, and the metal has to lose its halogens and organic ligands before it joins the film. That can decide the outcome, so a lack of growth may be false. Whether the film grows up to 400 °C in rev-vdW-DF2 is reversed if a metal atom can join or leave the film with one halogen, as at a kink.", "rev-vdW-DF2": {"outcomes": {"50 to 425 °C": "no growth of TiN", "450 to 575 °C": "self-limited growth", "600 to 650 °C": "no growth of TiN"}, "°C": [100, 150, 200, 250, 300, 350, 400], "Ti in a cycle": [0, 0, 0, 0, 0, 0, 0.0098], "N in a cycle": [0, 0, 0, 0, 0, 0, 0.0098], "Ti from the precursor alone": [0, 0, 0, 0, 0, 0, 0], "at_400_°C_where_the_cycles_give_no_growth": {"left_on_each_nm2": {"TiNBr3*": 1.1, "Ti(NH)Br3*": 0.78, "TiNBr2*": 0.45, "Br*": 0.1}, "most_limiting_step": "TiNBr* → TiN* + Br*, in the dose and purge of NH3. Its barrier on the bare face is 1.04 eV. Made ten times faster both ways, it raises the growth a few cycles later from 0.0098 to 0.065, the most of 16 tried that pile up no residue. Over the last 20 of 200 more cycles the mean growth is 0.065 with that haste, and 0.0098 without."}}, "r²SCAN+rVV10": {"outcomes": {"50 to 475 °C": "no growth of TiN", "500 to 550 °C": "self-limited growth", "575 to 650 °C": "no growth of TiN"}, "°C": [100, 150, 200, 250, 300, 350, 400], "Ti in a cycle": [0, 0, 0, 0, 0, 0, 0], "N in a cycle": [0, 0, 0, 0, 0, 0, 0], "Ti from the precursor alone": [0, 0, 0, 0, 0, 0, 0], "at_400_°C_where_the_cycles_give_no_growth": {"left_on_each_nm2": {"TiNBr3*": 2.3, "Br*": 0.079, "TiNBr2*": 0.073}, "most_limiting_step": "TiNBr* → TiN* + Br*, in the dose and purge of H2. Its barrier on the bare face is 1.23 eV. Made ten times faster both ways, it raises the growth a few cycles later from 0.00046 to 0.0041, the most of 27 tried that pile up no residue. Over the last 20 of 200 more cycles the mean growth is 0.0041 with that haste, and 0.00046 without."}}, "optB88-vdW": {"outcomes": {"50 to 425 °C": "no growth of TiN", "450 to 575 °C": "self-limited growth", "600 to 650 °C": "no growth of TiN"}, "°C": [100, 150, 200, 250, 300, 350, 400], "Ti in a cycle": [0, 0, 0, 0, 0, 0, 0.0057], "N in a cycle": [0, 0, 0, 0, 0, 0, 0.0057], "Ti from the precursor alone": [0, 0, 0, 0, 0, 0, 0], "at_400_°C_where_the_cycles_give_no_growth": {"left_on_each_nm2": {"TiNBr3*": 1.8, "TiNBr2*": 0.29, "Ti(NH)Br3*": 0.26, "Br*": 0.12}, "most_limiting_step": "TiNBr* → TiN* + Br*, in the dose and purge of NH3. Its barrier on the bare face is 1.03 eV. Made ten times faster both ways, it raises the growth a few cycles later from 0.0057 to 0.039, the most of 20 tried that pile up no residue. Over the last 20 of 200 more cycles the mean growth is 0.039 with that haste, and 0.0057 without."}}, "RPBE": {"outcomes": {"50 to 650 °C": "no growth of TiN"}, "°C": [100, 150, 200, 250, 300, 350, 400], "Ti in a cycle": [0, 0, 0, 0, 0, 0, 0], "N in a cycle": [0, 0, 0, 0, 0, 0, 0], "Ti from the precursor alone": [0, 0, 0, 0, 0, 0, 0], "at_400_°C_where_the_cycles_give_no_growth": {"left_on_each_nm2": {"Br*": 2.4, "TiNBr3*": 0.2, "NH*": 0.12, "TiNBr2*": 0.057}, "most_limiting_step": "NH2* → NH* + H*, in the dose and purge of NH3. Its barrier on the bare face is 1.68 eV. Made ten times faster both ways, it raises the growth a few cycles later from 2.6e-05 to 0.011, the most of 2 tried that pile up no residue. Over the last 20 of 200 more cycles the mean growth is 0.005 with that haste, and 0.00011 without."}}, "rev-vdW-DF2, if every adsorbate crowds every other": {"50 to 450 °C": "no growth of TiN", "475 to 575 °C": "self-limited growth", "600 to 650 °C": "no growth of TiN"}, "rev-vdW-DF2, if a metal atom can join or leave the film with one halogen, as at a kink": {"50 to 300 °C": "no growth of TiN", "325 to 575 °C": "self-limited growth", "600 to 650 °C": "no growth of TiN"}}, "one_simulated_cycle": {"about": "Cycle 5 of rev-vdW-DF2's simulation at 450 °C, on each nm². Only the largest amounts are given.", "doses": [{"dose": "TiBr4", "gases_given_off_less_taken_up": {"TiBr4(g)": -1.0, "TiBr3(g)": 0.6, "HBr(g)": 0.13}, "left_after_its_purge": {"TiNBr3*": 1.8, "TiBr4*": 0.42, "Br*": 0.2, "TiNBr2*": 0.051}, "change_in_solids": {}}, {"dose": "H2", "gases_given_off_less_taken_up": {"HBr(g)": 1.3, "H2(g)": -0.81, "NH3(g)": 0.031}, "left_after_its_purge": {"TiNBr3*": 0.74, "TiNBr2*": 0.58, "TiBr4*": 0.46, "Ti(NH)Br3*": 0.25, "Br*": 0.15}, "change_in_solids": {"TiN(s)": 0.24}}, {"dose": "NH3", "gases_given_off_less_taken_up": {"HBr(g)": 0.86, "NH3(g)": -0.53, "H2(g)": 0.42, "N2(g)": 0.033, "NHNH(g)": 0.012}, "left_after_its_purge": {"TiNBr3*": 1.1, "TiNBr2*": 0.58, "Br*": 0.26, "Ti(NH)Br3*": 0.13}, "change_in_solids": {"TiN(s)": 0.18}}]}, "simulated_window_up_to_400_°C": {"rev-vdW-DF2": "none", "r²SCAN+rVV10": "none", "optB88-vdW": "none", "RPBE": "none", "agreement": "No functional has one.", "rev-vdW-DF2, if every adsorbate crowds every other": "none", "rev-vdW-DF2, if the steps whose tops weren't found have no barrier": "none", "rev-vdW-DF2, if a metal atom can join or leave the film with one halogen, as at a kink": "325 to 400 °C"}}